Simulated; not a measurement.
{"formula": "K3CrH7", "space_group": "Fmm2", "property": "magnetic ground state among collinear orders", "method": {"name": "r²SCAN", "program": "dft", "known_error": "On insulators without a U in our tests, it told rightly whether a magnet has a net moment or is an antiferromagnet in 124 of 135, missed measured ordered moments by 0.4 μB on average, and gave an order to 9 of 22 that really have none. Its competing phases and elements may have used any of our builds. Put on one zero, their energies agreed within 0.13 meV per atom in nine of ten, but about one magnetic run in fifty ended in another state."}, "notes": ["The moments are spins alone, and a site's is that within a sphere whose radius is about 0.4 of its atom's shortest bond.", "A label such as H3 counts that element's sites, in the structure's order."], "caution": "Some of these results are doubtful; see the notes after them.", "structure": {"cell": {"a": 8.422, "b": 8.732, "c": 8.203}, "sites": [["K", "4a", 0, 0, 0], ["K", "8b", 0.25, 0.25, 0.2345], ["Cr", "4a", 0, 0, 0.4777], ["H", "4a", 0, 0, 0.6836], ["H", "8c", 0, 0.2008, 0.4773], ["H", "8d", 0.1105, 0, 0.3129], ["H", "8d", 0.1912, 0, 0.5335]], "relaxed_in": "r²SCAN", "starting_structure": "a calculated one from the Alexandria database"}, "values": {"magnetic_order": "antiferromagnetic", "kind_of_order_is_decided_in_this_method": true, "net_moment_μB_per_formula_unit": 0.0, "site_moments_μB": {"Cr": [1.5, -1.5], "H3": [0.04, -0.04], "H4": [0.03, -0.03]}, "list_of_orders": [{"order": "the ground state's order (spins opposed in all of the Cr–Cr pairs at 5.88 Å and none at 5.99 Å)", "energy_meV_per_magnetic_atom": -3.7}, {"order": "spins opposed in all of the Cr–Cr pairs at 5.88 Å and all at 5.99 Å", "energy_meV_per_magnetic_atom": -3.6}, {"order": "spins opposed in half of the Cr–Cr pairs at 5.88 Å and half at 5.99 Å", "energy_meV_per_magnetic_atom": -2.3}, {"order": "spins opposed in none of the Cr–Cr pairs at 5.88 Å and all at 5.99 Å", "energy_meV_per_magnetic_atom": -0.9}, {"order": "parallel spins", "energy_meV_per_magnetic_atom": 0}]}, "ground_state": {"method": "r²SCAN", "program": "dft", "energy_above_hull_meV_per_atom": 29}, "notes_on_the_results": {"notes": ["By their coarse meshes of k-points, the list's energies can be several meV off.", "Spins are opposed in all of the Cr–Cr pairs at 5.88 Å and in none at 5.99 Å. The spins form alternating (100) layers, 4.2 Å apart.", "This is the lowest state found from six collinear starts. The list's distances and energies, per Cr, are from rougher runs with fewer k-points, on the structure relaxed from parallel spins. With the full k-points, and relaxed only where that promised a gain, this state lies 3.7 meV per Cr below parallel spins. Relaxing this order promised next to no gain, so its structure is the one to which the parallel start relaxed. The list leaves out the state without moments, which lies at +1737.", "Without a U, the gap in r²SCAN of a compound with moments on an open d shell can be several times too narrow."]}}